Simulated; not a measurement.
{"formula": "Gd7RuI12", "space_group": "R-3", "property": "Bader charges", "method": {"name": "r²SCAN+rVV10, with Bader's analysis of the density", "program": "our DFT code", "known_error": "In our tests on over 100 crystals, our DFT code's and VASP's mean charges of an element differed by 0.01 e in the median, and by about 0.3 e at most, in perchlorates, where our DFT code's match a calculation with all the electrons."}, "notes": ["A Bader charge is not an oxidation state: in a salt it's usually smaller, and in an alloy it also counts how the atoms share the space.", "Our own script averages the atoms' charges, and gives any maximum of the density on a bond between two like atoms of a non-metal or metalloid to those atoms.", "The values leave out spin–orbit coupling.", "The remaining notes are on the crystal's structure and ground state.", "The ground state's band edges weren't searched for again with spin–orbit coupling, so its gap with that may be too wide. The ground state's two gaps alone don't show whether spin–orbit coupling has inverted the bands.", "Without a U, the gap in r²SCAN+rVV10 of a compound with moments on an open d shell can be several times too narrow.", "With spin–orbit coupling a gap in r²SCAN+rVV10 is usually too narrow, unless the bands are inverted, so it needn't be nearer the real one than the gap without.", "The magnetic orders were compared without spin–orbit coupling, which is strong on Ru, and can change which is lowest.", "r²SCAN+rVV10 can choose the wrong magnetic order, or give one to a crystal that really has none."], "values": {"mean_charges_e": {"Gd": 1.57, "Ru": -2.6, "I": -0.7}, "mean_basin_volumes_Å3": {"Gd": 19.7, "Ru": 35.0, "I": 46.9}}, "structure": {"cell": {"a": 15.578, "c": 10.533}, "sites": [["Gd", "3a", 0, 0, 0], ["Gd", "18f", 0.0441, 0.1574, 0.3491], ["Ru", "3b", 0, 0, 0.5], ["I", "18f", 0.0208, 0.5876, 0.1628], ["I", "18f", 0.0532, 0.1888, 0.8426]], "relaxed_in": "r²SCAN+rVV10", "starting_structure": "a calculated one from the Open Quantum Materials Database"}, "ground_state": {"method": "r²SCAN+rVV10", "program": "our DFT code", "energy_above_hull_meV_per_atom": 0, "magnetic_order": "antiferromagnetic"}, "run_times": {"this_property": ["Our DFT code, r²SCAN+rVV10 single point with Bader charges (40 atoms, 32 k-points, spin-polarised): 59 min on 16 vCPUs (AMD EPYC)."]}}